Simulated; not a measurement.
{"formula": "Cs2LaU3O12", "space_group": "R-3m", "property": "Bader charges", "method": {"name": "r²SCAN, with Bader's analysis of the density", "program": "our DFT code", "known_error": "In our tests on over 100 crystals, our DFT code's and VASP's mean charges of an element differed by 0.01 e in the median, and by about 0.3 e at most, in perchlorates, where our DFT code's match a calculation with all the electrons."}, "notes": ["A Bader charge is not an oxidation state: in a salt it's usually smaller, and in an alloy it also counts how the atoms share the space.", "Our own script averages the atoms' charges, and gives any maximum of the density on a bond between two like atoms of a non-metal or metalloid to those atoms.", "Electrons between the atoms, as in an electride, count as an atom's unless the density has a maximum there.", "The values leave out spin–orbit coupling.", "The remaining notes are on the crystal's structure and ground state.", "Without a U, r²SCAN can turn an insulating oxide or halide with moments into a metal.", "r²SCAN can give a metal moments that are too large, or that the real one lacks, and can choose the wrong order."], "caution": "The crystal's structure or ground state is in some doubt; see the notes after the results.", "values": {"mean_charges_e": {"Cs": 0.93, "La": 2.25, "U": 3.02, "O": -1.1}, "mean_basin_volumes_Å3": {"Cs": 42.1, "La": 19.2, "U": 14.2, "O": 17.7}}, "structure": {"cell": {"a": 8.127, "c": 19.088}, "sites": [["Cs", "6c", 0, 0, 0.3844], ["La", "3a", 0, 0, 0], ["U", "9d", 0.5, 0, 0.5], ["O", "18h", 0.1258, 0.8742, 0.176], ["O", "18h", 0.1469, 0.8531, 0.9344]], "relaxed_in": "r²SCAN", "starting_structure": "a calculated one from the Alexandria database"}, "ground_state": {"method": "r²SCAN", "program": "our DFT code", "energy_above_hull_meV_per_atom": 81, "magnetic_order": "ferromagnetic", "kind_of_order_is_decided_in_this_method": false}, "notes_on_the_results": {"notes": ["The remaining notes are on the crystal's structure and ground state.", "The magnetic order is undecided, since the lowest states are too close to rank with confidence.", "The ground state's Fermi level lies about 0.2 eV below a gap of about 2.1 eV, with 1 hole between them for every 18 atoms.", "The moments vanish in a run with spin–orbit coupling, so the magnetic order that is given may exist only without it."]}, "run_times": {"this_property": ["Our DFT code, r²SCAN single point with Bader charges (18 atoms, 7×7×7 k-mesh, spin-polarised): 2.4 min on 16 vCPUs (Intel Xeon)."]}}